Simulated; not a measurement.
{"formula": "Ba3Mg4Zn4", "space_group": "I-43m", "property": "magnetic ground state among collinear orders", "method": {"name": "r²SCAN", "program": "dft", "known_error": "On metals with no moment on V to Ni or in an f shell in our tests, it told rightly whether a magnet has a net moment or is an antiferromagnet in 4 of 7, gave moments to 7 of 18 that have no magnetic order, and made weak magnets' moments several times too large. Its competing phases and elements may have used any of our builds. Put on one zero, their energies agreed within 0.13 meV per atom in nine of ten, but about one magnetic run in fifty ended in another state."}, "notes": ["The moments are spins alone, and a site's is that within a sphere whose radius is about 0.4 of its atom's shortest bond."], "caution": "Some of these results are doubtful; see the notes after them.", "values": {"magnetic_order": "antiferromagnetic", "kind_of_order_is_decided_in_this_method": false, "net_moment_μB_per_formula_unit": 0.0, "site_moments_μB": {"Ba": [0.04, -0.04], "Mg": [0.02, -0.02], "Zn": [0.05, -0.05]}, "list_of_orders": [{"order": "parallel spins", "energy_meV_per_magnetic_atom": 0}, {"order": "the ground state's order (spins opposed in all of the Ba–Zn pairs at 4.13 Å and all of the Ba–Ba pairs at 4.32 Å)", "energy_meV_per_magnetic_atom": 1.6}, {"order": "spins opposed in all of the Ba–Zn pairs at 4.13 Å", "energy_meV_per_magnetic_atom": 2.1}]}, "structure": {"cell": {"a": 8.637}, "sites": [["Ba", "6b", 0, 0.5, 0.5], ["Mg", "8c", 0.1301, 0.1301, 0.1301], ["Zn", "8c", 0.3102, 0.3102, 0.3102]], "relaxed_in": "r²SCAN", "starting_structure": "a calculated one from the Alexandria database"}, "ground_state": {"method": "r²SCAN", "program": "dft", "energy_above_hull_meV_per_atom": null}, "notes_on_the_results": {"notes": ["By their coarse meshes of k-points, the list's energies can be several meV off.", "Another structure of this formula, one from Alexandria in space group Immm, lies 11 meV per atom below the crystal.", "The magnetic order is undecided, since the lowest states are too close to rank with confidence. One of them has a net moment of 1.1 μB per formula unit, and the values are for another. Spins are opposed in all of the Zn–Zn pairs at 4.56 Å and in none at 4.64 Å. Each spin is spread over several atoms or lies between them. The spin density's absolute value adds up to 1.81 μB per formula unit, and the moments within atomic spheres, without their signs, to 0.41. The state that counts as parallel spins has a net moment of 1.08 μB per formula unit. DFT often gives a metal weak moments that the real one lacks, so this one's may not be real.", "This is the lowest state found from nine collinear starts. The list's distances and energies, per Zn, are from rougher runs with fewer k-points, on the structure relaxed from parallel spins. With the full k-points, and relaxed only where that promised a gain, this state lies 2.1 meV per Zn below parallel spins. Relaxing this order promised next to no gain, so its structure is the one to which the parallel start relaxed. Most of the moment lies outside the spheres of the atoms that count as magnetic, so these energies aren't couplings between those atoms' spins. The list leaves out the starts that lost their opposed spins, or that were compared only on other k-points."]}}